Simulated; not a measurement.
{"formula": "AlN", "space_group": "P6_3mc", "property": "point defect", "of": {"defect": "interstitial Fe"}, "method": {"name": "r²SCAN supercell at one k-point, searched from several starting structures in PBEsol, corrected for its size, and set against HSE06's band edges, with the energies of the states that are stable or nearly so from a larger supercell of 156 atoms", "program": "VASP 6.6.1, with our DFT code for the band edges and the permittivity, and pydefect 0.10.1 for the correction", "known_error": "Twenty-nine levels of Ti to Cu, nearly all in tetrahedral semiconductors, were 0.2 eV from measured ones on average, but both in gaps of over 3.5 eV were 0.8 too high; formation energies were 0.5 eV off for Schottky and Frenkel pairs, nearly all in halides, and a like calculation of neutral oxygen vacancies was 0.8 eV off; those tests had no larger supercell."}, "notes": ["Where Fe has a partly filled d or f shell, its levels are less sure, since r²SCAN misplaces such a shell.", "The remaining notes are on the crystal's structure and ground state.", "The gap in r²SCAN is typically 20 to 30% too narrow, by our tests."], "caution": "Some of these results are doubtful; see the notes after them.", "structure": {"cell": {"a": 3.107, "c": 4.979}, "sites": [["Al", "2b", "1/3", "2/3", 0], ["N", "2b", "1/3", "2/3", 0.3816]], "relaxed_in": "r²SCAN", "starting_structure": "a measured one from the Crystallography Open Database"}, "values": {"host_band_gap_eV": 5.6, "stable_charges": [3, 2, 1, 0, -1], "transition_levels": [{"charges": "+3/+2", "above_valence_band_eV": 0.47, "below_conduction_band_eV": 5.13}, {"charges": "+2/+1", "above_valence_band_eV": 2.42, "below_conduction_band_eV": 3.17}, {"charges": "+1/0", "above_valence_band_eV": 3.81, "below_conduction_band_eV": 1.79}, {"charges": "0/-1", "above_valence_band_eV": 5.51, "below_conduction_band_eV": 0.08}], "formation_energy_with_fermi_level_at_valence_band_top_eV": {"+3": 0.29, "+2": 0.75, "+1": 3.18, "0": 6.99, "-1": 12.5, "-2": 18.52}, "formation_energy_with_fermi_level_in_mid_gap_eV": 5.98, "growth_for_these_energies": {"favours_the_defect": "most", "chemical_potentials_from_elements_at_0_K_eV": {"Fe": 0.0}, "in_equilibrium_with": ["elemental Fe"]}, "unpaired_electrons": {"+3": 1, "+2": 0, "+1": 3, "0": 2, "-1": 1}, "capture_of_a_carrier": {"charge_before": 0, "captures": "hole", "zero_phonon_line_eV": 3.81, "relaxation_energy_eV": 1.27, "mean_phonon_energy_meV": 61, "huang_rhys_factor": null, "classical_barrier_to_nonradiative_capture_eV": null, "emission_peak_if_radiative_eV": 2.54, "emission_width_at_300_K_eV": 0.72}}, "ground_state": {"method": "r²SCAN", "program": "our DFT code", "energy_above_hull_meV_per_atom": 0, "magnetic_order": "none"}, "notes_on_the_results": {"notes": ["Charges from +4 to −4 were calculated, in a supercell of 64 atoms whose images lie 9.6 Å apart. There, at one mean-value k-point, away from Γ, VASP relaxed about 38 defect structures with PBEsol, and then, with r²SCAN, the best at each charge that the defect held. A relaxation stops, often at its first step in the second functional, once it is predicted to gain under 4 meV more in the first or 8 meV in the second, and that gain is counted. One that runs out of steps may have up to 50 meV left. The size correction (after Kumagai and Oba) uses a static permittivity of 7.7 to 9.1 by axis.", "Aligned by the mean electrostatic potential, HSE06's valence-band top lies 0.67 eV below r²SCAN's, and its conduction-band bottom 0.02 eV above r²SCAN's, whose gap is 4.91 eV with the supercell's settings. Unless it is said below, a deep level stays put while those edges move, so its depth changes by that edge's shift.", "With r²SCAN, VASP also relaxed the states that are stable or nearly so in a larger supercell, of 156 atoms whose images lie 12.3 Å apart, and corrected them likewise. That changed their energies by −0.17 eV at +3, −0.08 eV at +2, −0.06 eV at +1, −0.02 eV at 0 and 0.00 eV at −1. The results include those changes, while the structures, the relaxation that follows a capture and any other state's energy are the first cell's. Counting from the valence-band top, the first cell alone gave (+3/+2) at 0.37 eV; (+2/+1) at 2.41 eV; (+1/0) at 3.77 eV; (0/−1) at 5.49 eV.", "At a charge of +2, it has 6 N at 2.08 to 2.15 Å and 3 Al at 2.18 Å. At a charge of +1, with three unpaired electrons and 90% of the atoms' spin on one Fe, it has 6 N at 2.05 to 2.41 Å and 6 Al at 2.24 to 2.43 Å. At a charge of +3, with one unpaired electron and 89% of the atoms' spin on one Fe, it has 6 N at 2.01 to 2.15 Å and 3 Al at 2.22 Å. At a charge of 0, with two unpaired electrons and 91% of the atoms' spin on one Fe, it has 3 N at 2.03 Å and 6 Al at 2.24 to 2.30 Å. At a charge of −1, with one unpaired electron and 88% of the atoms' spin on one Fe, it has 3 N at 1.88 to 2.03 Å and 3 Al at 2.12 to 2.22 Å.", "At a charge of 0 the defect can capture a hole from the valence-band top, which frees 3.81 eV. The atoms then move, by 1.9 amu^½ Å in mass-weighted distance, and give 1.27 eV to phonons, so the emission peaks at 2.54 eV. Of that relaxation, 0.25 eV is the correction for the cell's size, mostly for the ions' polarisation beyond it. The motion and its forces are only those within the cell. By the forces that set off that motion, the phonons' mean energy is 61 meV. That makes the band 0.66 eV wide at half its height in the cold, and 0.72 eV at 300 K. The classical barrier to capture and the Huang–Rhys factor are too sensitive to the small forces that were left on the initial structure to be given. Any error in HSE06's gap passes into these energies. Stiff modes rule the phonons' mean energy, so a Huang–Rhys factor made from it would be a lower bound. This isn't the light of a transition within Fe's own d or f shells, which wasn't calculated. In our tests in GaN, this method's emission peaks were 0.15 to 0.9 eV too low.", "With the Fermi level at the valence-band top, the formation energy is 1.34 eV at a charge of +4, 24.97 eV at −3 and 30.92 eV at −4. By these runs those charges are never stable, and in a larger cell the defect may not keep them.", "The size correction reaches 2.8 eV in the first supercell, so the energy at a charge of +3 is less sure. The level (+3/+2) lies inside r²SCAN's own valence band, and would leave the gap if it moved with that edge to HSE06's. The level (0/−1) lies so near the conduction-band bottom that the charge −1 may not be stable. Only its likeliest places were calculated, so a lower one may have been missed. Only the nearest neighbours are listed, so longer bonds may be left out. HSE06 often makes so wide a gap too narrow, by a few tenths of an eV or, in the widest, by over 2 eV, so levels may lie further from one edge or both than is given, and one just inside the true gap may be missed. The edges' error also passes into the formation energies of charged states, and of those with a shallow or localised carrier.", "The highest spin of this Fe was run too, and in r²SCAN it lies higher than the state that is given, by 0.34 eV at +3 and 0.55 eV at +2, in the first supercell. Another functional may put it lower.", "The remaining notes are on the crystal's structure and ground state.", "Only estimates put some other structures of this formula higher, so one may still be lower. They rest partly on a stored DFT result in our DFT code's r²SCAN, and partly on structures that a learned potential relaxed, and DFT didn't."]}, "run_times": {"this_property": ["Our DFT code, r²SCAN single point (4 atoms, 320 k-points): 4 s on 4 vCPUs (AMD EPYC).", "Our DFT code, HSE06 single point (4 atoms, 144 k-points): 3 s on 16 vCPUs (AMD EPYC).", "Our DFT code, r²SCAN single point with band energies (4 atoms, 600 k-points, bands at 4 k-points): 4 s on 4 vCPUs (AMD EPYC).", "Our DFT code, r²SCAN DFPT Γ-point phonons, permittivity and Born charges with their ground state (4 atoms, 320 k-points, further k-points of its own for the field's response): 8 s on 4 vCPUs (Intel Xeon).", "pydefect, finite-size charge corrections, 55 runs: 2 to 3 s each on 4 vCPUs (AMD EPYC), summing to 2.1 min.", "Its runs, timed or not, include those on the perfect crystal, and any on an element, but not those behind its hull of competing phases."]}}